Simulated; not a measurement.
{"formula": "CaZrSiO5", "space_group": "C2/c", "property": "relaxed structure and formation energy", "method": {"name": "r²SCAN", "program": "dft", "known_error": "On oxides and halides in our tests, it missed measured formation enthalpies by 0.07 eV per atom and volumes by 1% on average. Its competing phases and elements may have used any of our builds. Put on one zero, their energies agreed within 0.13 meV per atom in nine of ten, but about one magnetic run in fifty ended in another state."}, "notes": ["A learned potential took the relaxation's first steps, and DFT finished it. No distortion of lower symmetry was looked for, except any that an order of spins or orbitals brings, so the crystal may be unstable against one.", "The hull is built from a list of measured and predicted phases of these elements, in the same method. Most of those were relaxed by a learned potential and then loosely by DFT, which in a few left the potential's cell as it was.", "In our tests the cohesive energies of 22 transition metals missed by 0.4 eV per atom on average, and a compound carries its elements' errors in proportion.", "A label such as O1 counts that element's sites, in the structure's order.", "The formation energy is relative to fcc Ca, ω-Zr (lower in r²SCAN than its usual form), diamond Si and O₂ molecules.", "Our list of phases has no other structure of this formula, so none was compared.", "The gap in r²SCAN is typically 20 to 30% too narrow, by our tests."], "values": {"formation_energy_eV_per_atom": -3.43, "energy_above_hull_meV_per_atom": 21, "cohesive_energy_eV_per_atom": 6.76, "band_gap_eV": 5.09, "gap_is_direct": false, "least_direct_gap_eV": 5.11, "density_g_per_cm3": 3.88, "volume_Å3_per_atom": 12.8, "magnetic_order": "none", "dimensions_of_bonding": 3, "is_polar": false, "nearest_neighbours_Å": {"Si–O": 1.64, "Zr–O": 2.01, "Ca–O": 2.21}, "neighbours": {"Ca": "7 O (5 at 2.21 to 2.48 and 2 at 2.83 Å) [2 more O at 3.30 Å]", "Zr": "6 O (2 at 2.01, 2 at 2.12 and 2 at 2.15 Å) [ZrO₆ octahedron, angles 87 to 93°]", "Si": "4 O at 1.64 Å [SiO₄ tetrahedron, angles 103 to 113°]", "O1": "2 Zr at 2.01 Å (134° apart) and 1 Ca at 2.21 Å", "O2": "1 Si at 1.64 Å, 1 Zr at 2.15 Å (Si–O–Zr 128°) and 2 Ca at 2.48 and 2.83 Å", "O3": "1 Si at 1.64 Å, 1 Zr at 2.12 Å (Si–O–Zr 140°) and 1 Ca at 2.43 Å"}, "shortest_distances_of_other_pairs_Å": {"Ca–Si": 3.08, "Zr–Si": 3.41, "Ca–Zr": 3.47, "Zr–Zr": 3.69}, "lowest_mixture_of_other_formulas": [{"formula": "CaSiO3", "space_group": "P-1", "share_of_atoms": 0.625, "formation_energy_eV_per_atom": -3.277, "structure_is_from": "the Materials Project"}, {"formula": "ZrO2", "space_group": "P2_1/c", "share_of_atoms": 0.375, "formation_energy_eV_per_atom": -3.742, "structure_is_from": "the Materials Project"}], "energy_above_that_mixture_meV_per_atom": 21}, "structure": {"cell": {"a": 6.745, "b": 8.947, "c": 7.383, "beta": 113.17}, "sites": [["Ca", "4e", 0, 0.3353, 0.25], ["Zr", "4a", 0, 0, 0], ["Si", "4e", 0, 0.6792, 0.25], ["O", "4e", 0, 0.0881, 0.25], ["O", "8f", 0.1081, 0.2147, 0.6318], ["O", "8f", 0.1734, 0.4343, 0.9072]], "relaxed_in": "r²SCAN", "before_relaxation": {"source": "a calculated one from the Alexandria database", "space_group": "C2/c", "cell": {"a": 6.845, "b": 9.023, "c": 7.497, "beta": 113.42}, "sites": [["Ca", "4e", 0, 0.3349, 0.25], ["Zr", "4a", 0, 0, 0], ["Si", "4e", 0, 0.6787, 0.25], ["O", "4e", 0, 0.088, 0.25], ["O", "8f", 0.1063, 0.2153, 0.6314], ["O", "8f", 0.1737, 0.4356, 0.9052]]}}, "notes_on_the_results": {"notes": ["Through its 7 O, Ca shares edges with 2 Ca, 4 Zr and 1 Si, and corners with 4 Si. Through its 6 O, Zr shares edges with 4 Ca, and corners with 2 Zr (Zr–O–Zr 134°) and 4 Si. Through its 4 O, Si shares an edge with 1 Ca, and corners with 4 Ca and 4 Zr.", "No moments survive from a start with parallel spins.", "The band gap is indirect, from the zone-boundary point k = (0, 1, 0) to Γ. The least direct gap lies at Γ. Here k is in the reciprocal axes of the conventional cell."]}, "run_times": {"relaxation_and_ground_state": ["The learned potential PET-MAD, first guess at the structure, which DFT may not use (16 atoms): 10 s on 4 vCPUs (AMD EPYC).", "r²SCAN single point (16 atoms, 45 k-points, spin-polarised): 12 s on 4 vCPUs (AMD EPYC).", "r²SCAN single point (16 atoms, 245 k-points): 13 s on 16 vCPUs (AMD EPYC).", "r²SCAN relaxation (16 atoms, 45 k-points, 5 steps): 8 s on 16 vCPUs (AMD EPYC).", "r²SCAN single point with band energies (16 atoms, 45 k-points, bands at 117 k-points): 10 s on 16 vCPUs (AMD EPYC).", "r²SCAN single point with band energies (16 atoms, 45 k-points, bands at 28 k-points): 14 s on 4 vCPUs (AMD EPYC).", "Together these used 11 vCPU-minutes."]}}